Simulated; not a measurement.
{"formula": "Y6RhSn2", "space_group": "P-62m", "property": "a calculation that gave no result", "of": {"calculation": "magnetocrystalline anisotropy", "settings": {"functional": "r2SCAN", "self-consistent": false}}, "method": {"name": "magnetocrystalline anisotropy, for the crystal as relaxed in r²SCAN", "program": "dft"}, "notes": ["The remaining notes are on the crystal's structure and ground state.", "r²SCAN can give a metal moments that are too large, or that the real one lacks, and can choose the wrong order."], "structure": {"cell": {"a": 8.385, "c": 4.098}, "sites": [["Y", "3f", 0.4039, 0, 0], ["Y", "3g", 0.7587, 0, 0.5], ["Rh", "1a", 0, 0, 0], ["Sn", "2d", "1/3", "2/3", 0.5]], "relaxed_in": "r²SCAN", "starting_structure": "a calculated one from the Alexandria database"}, "ground_state": {"method": "r²SCAN", "program": "dft", "energy_above_hull_meV_per_atom": 50, "magnetic_order": "ferromagnetic"}, "notes_on_the_results": {"notes": ["The anisotropy is not settled, since the spins' response to spin–orbit coupling could not be solved."]}, "run_times": {"this_calculation": ["r²SCAN single point with force-theorem magnetic anisotropy, stopped by an error (9 atoms, 225 k-points, spin-polarised): 52 s on 16 vCPUs (AMD EPYC)."]}}